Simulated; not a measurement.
{"formula": "HfRh6Ge4", "space_group": "P-6m2", "property": "optical response and colour of a metal", "method": {"name": "r²SCAN", "program": "dft", "known_error": "In our tests on 21 metals, its reflectance near 633 nm missed the measured one by 4 percentage points in the median, but by 19 to 28 in copper, TiN and AuAl₂, and in an earlier test by 38 in VN."}, "notes": ["The spectrum is that of independent particles, without local fields or spin–orbit coupling. The free electrons' damping isn't calculated, but taken as 0.1 eV. The transitions between bands are smeared by 0.1 eV, and their lifetimes, which would smooth peaks and dips, are left out.", "A reflectance is a flat surface's at normal incidence, and the colour is that of its mirror reflection in daylight. They and ε are means over polarisations. The film is free-standing and has that mean ε, and the sunlight is AM1.5G. The sphere is far smaller than the wavelength, and a value for a range is a mean over photon energy.", "The lowest plasmon is taken as the first energy at which ε₁ rises through zero with an ε₂ under 2, or under 5 if that zero is sharp. The strongest peak of energy loss can lie far higher. Over 8 eV ε₁ often grazes zero, so the plasmon can be many eV wide, and another zero could have counted. Its energy hasn't been tested against measurement."], "structure": {"cell": {"a": 7.177, "c": 3.697}, "sites": [["Hf", "1a", 0, 0, 0], ["Rh", "3j", 0.5334, 0.4666, 0], ["Rh", "3k", 0.1929, 0.8071, 0.5], ["Ge", "1c", "1/3", "2/3", 0], ["Ge", "3k", 0.8051, 0.1949, 0.5]], "relaxed_in": "r²SCAN", "starting_structure": "a calculated one, made by putting other elements into a structure from the Materials Project or the Crystallography Open Database and relaxing it with the learned potential PET-OMat"}, "values": {"unscreened_plasma_energy_of_free_electrons_eV": 3.11, "least_unscreened_plasma_energy_over_polarisations_eV": 2.79, "polarisation_of_plasmon_and_onset": "along c", "lowest_plasmon_eV": 20.62, "interband_onset_eV": null, "reflectance_percent": {"450 nm": 48, "550 nm": 51, "633 nm": 53, "650 nm": 54}, "permittivity_at_633_nm": {"ε1": 3.1, "ε2": 23}, "interband_ε2": {"0.5 eV": 37, "0.75 eV": 44, "1 eV": 37, "1.25 eV": 30, "1.5 eV": 23, "2 eV": 22, "3 eV": 15, "5 eV": 11}, "colour_CIELAB": {"L*": 77, "a*": 0, "b*": 3, "C*": 3}, "sunlight_absorbed_by_an_opaque_piece_percent": 45, "daylight_through_a_10_nm_film_percent": 22, "width_of_hyperbolic_range_eV": 0.0, "absorption_of_a_small_sphere_in_water_um2_per_um3": {"400 to 700 nm": 13, "700 to 1350 nm": 4.7}, "mean_interband_ε2_from_800_to_2500_nm": 35}, "ground_state": {"method": "r²SCAN", "program": "dft", "energy_above_hull_meV_per_atom": 60, "magnetic_order": "none"}, "notes_on_the_results": {"notes": ["The free electrons' plasma energy is 3.11 eV (2.8 across c and 3.7 along c). The plasmon is given for light polarised along c, where the crystal conducts best. That polarisation's ε₁ first rises through zero at 0.59 eV, but with an ε₂ of 24 that is too damped to count as a plasmon. The lowest zero that is sharp, or has little loss, is the plasmon at 20.62 eV.", "Up to 8 eV, the mean ε₂ of the transitions between bands has a local peak of 44 at 0.8 eV. For light polarised along c, the ε₂ of the transitions between bands is already over 1 at 0.3 eV, the lowest energy that is looked at, so no onset is given. A clear window, in which it stays under 1 just above the plasmon, is looked for only where the plasmon lies under 5 eV.", "At 633 nm, depending on the polarisation, it reflects 51% across c and 58% along c, a contrast of 7 points.", "The absorption of a small sphere of it in water has no strong, clear peak between 0.5 and 5 eV, but rises to 43 μm² per μm³ by 5 eV. The sphere's plasmon needs ε₁ near −3.5 and a small ε₂.", "From 4.84 eV to 5.37 eV, ε₁ is negative for one polarisation and positive for another, and that is the widest of several such stretches. But to count as hyperbolic it has to be larger in size than ε₂ in both, and no such range is 0.05 eV wide. Within that stretch it comes nearest at 4.94 eV, where ε is 1.5 + 10i across c and −1.9 + 13i along c."]}, "run_times": {"this_property": ["r²SCAN single point with independent-particle optics (11 atoms, 432 k-points, 181 bands, k·p interpolation between the k-points): 2.5 min on 4 vCPUs (AMD EPYC)."]}}